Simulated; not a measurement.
{"formula": "Y2GeTe4", "space_group": "C2/m", "property": "orbital make-up of the electronic states", "method": {"name": "r²SCAN+rVV10, with Löwdin's projections of the states", "program": "our DFT code", "known_error": "In our tests on 61 crystals, our DFT code and VASP agreed within 0.05 eV on a centre and 1 point on a share nine times in ten, but another choice of orbitals often changes a share by 10 to 60% of itself, and typically moves a centre by 0.1 eV, or by 0.3 for an early metal's d and 0.7 for a metal's p."}, "notes": ["Our DFT code projects the states on free atoms' orbitals, made orthogonal by Löwdin's method, and our own script averages over energy, so counts and shares are approximate.", "A shell's centre is the mean energy of the middle 80% of its filled states, over all its element's atoms, and its marks are the means around their 10% and 90% points. Its count includes its share of the bonds, so a formally empty shell has one too.", "Energies are from the valence-band top, and states are counted down to −17 eV. A shell may have gaps between its marks, so its centre is a mean and needn't be a level. Weight in a distant band can pull a mark far out, and the centre too.", "The shares of the highest filled and the lowest empty state are means over any states that are degenerate with them. Those within 0.3 eV can differ, since a flatter band nearby can outweigh that state.", "The rest of the states lies in shells that aren't named, such as most elements' outer s, or in no orbital, as between the atoms. Most metals' empty p shells aren't projected on, so their neighbours' counts and shares take in part of that weight.", "The d shell of Y is wide enough to take in part of the neighbours' states, so its weight in the filled states can be too high.", "These states are calculated without spin–orbit coupling, which would split Te 5p.", "The remaining notes are on the crystal's structure and ground state.", "Without spin–orbit coupling, a narrow gap in r²SCAN+rVV10 of a compound of Sb, Te, Hg or Tl can be too wide as well as too narrow.", "With spin–orbit coupling a gap in r²SCAN+rVV10 is usually too narrow, so it needn't be nearer the real one than the gap without."], "values": {"filled_shells": {"Y 4d": {"electrons_per_atom": 1.9, "centre_eV": null, "lower_mark_eV": null, "upper_mark_eV": -0.9}, "Ge 4s": {"electrons_per_atom": 1.9, "centre_eV": -6.85, "lower_mark_eV": -10.9, "upper_mark_eV": -0.6}, "Ge 4p": {"electrons_per_atom": 2.0, "centre_eV": null, "lower_mark_eV": null, "upper_mark_eV": -1.8}, "Te 5s": {"electrons_per_atom": 1.7, "centre_eV": -10.55, "lower_mark_eV": -11.3, "upper_mark_eV": -8.5}, "Te 5p": {"electrons_per_atom": 4.5, "centre_eV": -1.96, "lower_mark_eV": -3.7, "upper_mark_eV": -0.6}}, "shares_within_0.3_eV_of_the_valence_band_top_percent": {"Te 5p": 77, "Ge 4s": 12, "Y 4d": 6, "Ge 4p": 1, "Te 5s": 1, "the rest": 3}, "shares_within_0.3_eV_of_the_conduction_band_bottom_percent": {"Y 4d": 63, "Ge 4p": 19, "Te 5p": 12, "Te 5s": 2, "the rest": 4}, "shares_of_the_highest_filled_state_percent": {"Te 5p": 79, "Ge 4s": 14, "Y 4d": 4, "Te 5s": 1, "the rest": 2}, "shares_of_the_lowest_empty_state_percent": {"Y 4d": 62, "Ge 4p": 22, "Te 5p": 10, "Te 5s": 2, "the rest": 4}}, "structure": {"cell": {"a": 15.7, "b": 4.319, "c": 7.574, "beta": 117.35}, "sites": [["Y", "4i", 0.2629, 0, 0.2776], ["Ge", "2a", 0, 0, 0], ["Te", "4i", 0.1155, 0, 0.4425], ["Te", "4i", 0.371, 0, 0.0257]], "relaxed_in": "r²SCAN+rVV10", "starting_structure": "a calculated one from the Alexandria database"}, "ground_state": {"method": "r²SCAN+rVV10", "program": "our DFT code", "energy_above_hull_meV_per_atom": 72, "magnetic_order": "none"}, "notes_on_the_results": {"notes": ["Part of Y 4d lies far down, among the s bands, which pull its lower mark down to −9.0 eV, and can pull its centre too, which comes out at −2.54 eV, so neither is given as a value.", "Part of Ge 4p lies far down, among the s bands, which pull its lower mark down to −10.0 eV, and can pull its centre too, which comes out at −3.81 eV, so neither is given as a value."]}, "run_times": {"this_property": ["Our DFT code, r²SCAN+rVV10 single point with density of states (7 atoms, 144 k-points, 1,764-point k-mesh for the density of states): 35 s on 16 vCPUs (AMD EPYC)."]}}